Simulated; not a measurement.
{"formula": "SmCoB5O10", "space_group": "P2_1/c", "property": "electric field gradients and quadrupole couplings", "method": {"name": "r²SCAN+U (U = 2.3 eV on Co)", "program": "our DFT code", "known_error": "In our tests on 74 crystals, none a known magnet or with a U, 83 quadrupole couplings lay typically 10% from the measured ones, but small ones can be far off, and in four salts with nearly degenerate d orbitals Fe's Mössbauer splittings were mostly 1.6 to 3 times too large."}, "notes": ["The gradients are for atoms at rest. Vzz is the tensor's principal value of largest size. A coupling is the size of eQVzz/h, for the isotope's tabulated quadrupole moment Q (Stone, IAEA, INDC(NDS)-0833, 2021). A site's number counts its element's sites in the structure's order.", "The gradients are those of the magnetic state, whose order, uneven filling of the orbitals or slight distortion can give a site a gradient or an asymmetry that the structure's symmetry forbids. Where it makes a site's atoms differ, the largest is given. An NQR line leaves out the hyperfine field of that order, which would split it.", "Any hyperfine field from the 4f moments of Sm is left out.", "The remaining notes are on the crystal's structure and ground state.", "Sm is calculated as trivalent, with its 4f electrons held in the core, so their moment and levels are left out. Its PAW file is pslibrary's, regenerated with an added f projector that was set by agreement with VASP.", "Sm's empty 4f level may really lie below the conduction band, and narrow the gap.", "In our tests on oxides, the gap in r²SCAN with a U missed measured ones by 0.5 eV on average, and was about as often too wide as too narrow.", "r²SCAN+U can choose the wrong magnetic order, or give one to a crystal that really has none."], "caution": "Some of these results are doubtful; see the notes after them.", "values": {"sites": {"Sm": {"Vzz_1e21_V_per_m2": null}, "Co": {"Vzz_1e21_V_per_m2": 7.72, "asymmetry": 0.79, "isotope": "59Co", "quadrupole_coupling_size_MHz": 78.4, "highest_NQR_line_MHz": 15.7}, "B1": {"Vzz_1e21_V_per_m2": 0.24, "asymmetry": 0.04, "Vzz_axis": "at 46° to its shortest bond (to O)", "isotope": "11B", "quadrupole_coupling_size_MHz": 0.235, "highest_NQR_line_MHz": 0.117}, "B2": {"Vzz_1e21_V_per_m2": 2.53, "asymmetry": 0.35, "Vzz_axis": "at 88° to its shortest bond (to O)", "isotope": "11B", "quadrupole_coupling_size_MHz": 2.48, "highest_NQR_line_MHz": 1.27}, "B3": {"Vzz_1e21_V_per_m2": -0.39, "asymmetry": 0.64, "Vzz_axis": "at 17° to its shortest bond (to O)", "isotope": "11B", "quadrupole_coupling_size_MHz": 0.38, "highest_NQR_line_MHz": 0.203}, "B4": {"Vzz_1e21_V_per_m2": 0.3, "asymmetry": 0.68, "Vzz_axis": "at 87° to its shortest bond (to O)", "isotope": "11B", "quadrupole_coupling_size_MHz": 0.293, "highest_NQR_line_MHz": 0.158}, "B5": {"Vzz_1e21_V_per_m2": 2.62, "asymmetry": 0.16, "Vzz_axis": "at 90° to its shortest bond (to O)", "isotope": "11B", "quadrupole_coupling_size_MHz": 2.57, "highest_NQR_line_MHz": 1.29}, "O1": {"Vzz_1e21_V_per_m2": 8.38, "asymmetry": 0.32, "isotope": "17O", "quadrupole_coupling_size_MHz": 5.18, "highest_NQR_line_MHz": 1.52}, "O2": {"Vzz_1e21_V_per_m2": 8.18, "asymmetry": 0.64, "isotope": "17O", "quadrupole_coupling_size_MHz": 5.06, "highest_NQR_line_MHz": 1.42}, "O3": {"Vzz_1e21_V_per_m2": 5.34, "asymmetry": 1.0, "isotope": "17O", "quadrupole_coupling_size_MHz": 3.3, "highest_NQR_line_MHz": 0.875}, "O4": {"Vzz_1e21_V_per_m2": 7.71, "asymmetry": 0.57, "isotope": "17O", "quadrupole_coupling_size_MHz": 4.77, "highest_NQR_line_MHz": 1.35}, "O5": {"Vzz_1e21_V_per_m2": -7.96, "asymmetry": 0.94, "isotope": "17O", "quadrupole_coupling_size_MHz": 4.93, "highest_NQR_line_MHz": 1.32}, "O6": {"Vzz_1e21_V_per_m2": -7.47, "asymmetry": 0.96, "isotope": "17O", "quadrupole_coupling_size_MHz": 4.62, "highest_NQR_line_MHz": 1.23}, "O7": {"Vzz_1e21_V_per_m2": 8.25, "asymmetry": 0.47, "isotope": "17O", "quadrupole_coupling_size_MHz": 5.1, "highest_NQR_line_MHz": 1.47}, "O8": {"Vzz_1e21_V_per_m2": 7.49, "asymmetry": 0.49, "isotope": "17O", "quadrupole_coupling_size_MHz": 4.64, "highest_NQR_line_MHz": 1.33}, "O9": {"Vzz_1e21_V_per_m2": -5.65, "asymmetry": 0.69, "isotope": "17O", "quadrupole_coupling_size_MHz": 3.5, "highest_NQR_line_MHz": 0.974}, "O10": {"Vzz_1e21_V_per_m2": -9.96, "asymmetry": 0.69, "isotope": "17O", "quadrupole_coupling_size_MHz": 6.17, "highest_NQR_line_MHz": 1.72}}}, "structure": {"cell": {"a": 8.628, "b": 7.605, "c": 12.416, "beta": 130.78}, "sites": [["Sm", "4e", 0.0531, 0.1863, 0.2359], ["Co", "4e", 0.4708, 0.5912, 0.8727], ["B", "4e", 0.0903, 0.6727, 0.6074], ["B", "4e", 0.1545, 0.596, 1.0002], ["B", "4e", 0.2725, 0.0332, 0.0526], ["B", "4e", 0.3489, 0.5787, 0.2621], ["B", "4e", 0.4819, 0.1862, 0.913], ["O", "4e", 0.0273, 0.7243, 0.9857], ["O", "4e", 0.0894, 0.1077, 0.9147], ["O", "4e", 0.1161, 0.5449, 0.8814], ["O", "4e", 0.207, 0.716, 0.2368], ["O", "4e", 0.2273, 0.5232, 0.6442], ["O", "4e", 0.3159, 0.5342, 0.1321], ["O", "4e", 0.3225, 0.6269, 0.5091], ["O", "4e", 0.3185, 0.085, 0.808], ["O", "4e", 0.428, 0.1526, 0.4289], ["O", "4e", 0.4463, 0.1506, 0.1313]], "relaxed_in": "r²SCAN+U (U = 2.3 eV on Co)", "starting_structure": "a calculated one from the Materials Project"}, "ground_state": {"method": "r²SCAN+U", "program": "our DFT code", "energy_above_hull_meV_per_atom": 0, "magnetic_order_without_4f_moments": "ferromagnetic", "kind_of_order_is_decided_in_this_method": false}, "notes_on_the_results": {"notes": ["In 10²¹ V/m², Vzz comes out as −20.7 (asymmetry 0.28) at Sm. That isn't given as a value, since the 4f electrons are frozen as a round shell, which leaves out their own gradient.", "By Löwdin's projections, B2's p orbital along the axis of Vzz holds 0.53 electrons, and the two across it 0.63 each on average; B3's p orbital along the axis of Vzz holds 0.59 electrons, and the two across it 0.58 each on average; B5's p orbital along the axis of Vzz holds 0.52 electrons, and the two across it 0.63 each on average. These counts move charge from anions to cations, so they compare only between sites with like neighbours, and to about 0.03 electron. In our tests an imbalance of under 0.2 electron followed the gradient poorly.", "Where the asymmetry is near 1, Vzz's sign and axis say little.", "The remaining notes are on the crystal's structure and ground state.", "The magnetic order is undecided, since the lowest states are too close to rank with confidence.", "The electrons with a U may settle in several states, and this is the lowest that a search found in this cell."]}, "run_times": {"this_property": ["Our DFT code, r²SCAN+U single point with electric field gradients (68 atoms, 75 k-points, spin-polarised): 86 s on 16 vCPUs (AMD EPYC).", "Our DFT code, r²SCAN+U single point (68 atoms, 75 k-points, spin-polarised): 4.6 min on 16 vCPUs (Intel Xeon).", "Together these used 97 vCPU-minutes."]}}